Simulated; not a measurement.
{"formula": "Ba8Bi4O17", "space_group": "I4mm", "property": "electric field gradients and quadrupole couplings", "method": {"name": "r²SCAN", "program": "dft", "known_error": "In our tests on 74 crystals, 83 quadrupole couplings of various elements lay typically 10% from the measured ones, and within 25% four times in five, though small ones can be far off."}, "notes": ["The gradients are for atoms at rest. Vzz is the tensor's principal value of largest size. A coupling is the size of eQVzz/h, for the isotope's tabulated quadrupole moment Q (Stone, IAEA, INDC(NDS)-0833, 2021, and for Bi arXiv:2503.19488). A site's number counts its element's sites in the structure's order. The gradients are calculated with harder PAW data than usual, which can change the gradients at elements other than Bi by about a tenth.", "Spin–orbit coupling is left out, which can move the gradients at and beside Bi. In our tests it moved some heavy elements' by next to nothing, and Bi's in Bi₂Se₃ by over half.", "The remaining notes are on the crystal's structure and ground state.", "The gap in r²SCAN is typically 20 to 30% too narrow, by our tests."], "structure": {"cell": {"a": 6.312, "c": 26.973}, "sites": [["Ba", "2a", 0, 0, 0], ["Ba", "2a", 0, 0, 0.3457], ["Ba", "4b", 0, 0.5, 0.0839], ["Ba", "4b", 0, 0.5, 0.2405], ["Ba", "4b", 0, 0.5, 0.4287], ["Bi", "2a", 0, 0, 0.1732], ["Bi", "2a", 0, 0, 0.5128], ["Bi", "2a", 0, 0, 0.6718], ["Bi", "2a", 0, 0, 0.8487], ["O", "2a", 0, 0, 0.0978], ["O", "2a", 0, 0, 0.2511], ["O", "2a", 0, 0, 0.4376], ["O", "2a", 0, 0, 0.5955], ["O", "2a", 0, 0, 0.7727], ["O", "8c", 0.2204, 0.2204, 0.8728], ["O", "8c", 0.2323, 0.2323, 0.5187], ["O", "8c", 0.2417, 0.2417, 0.1789]], "relaxed_in": "r²SCAN", "starting_structure": "a calculated one from the Materials Project"}, "values": {"sites": {"Ba1": {"Vzz_1e21_V_per_m2": 28.4, "asymmetry": 0.0, "isotope": "137Ba", "quadrupole_coupling_size_MHz": 162, "highest_NQR_line_MHz": 81.1}, "Ba2": {"Vzz_1e21_V_per_m2": -7.0, "asymmetry": 0.0, "isotope": "137Ba", "quadrupole_coupling_size_MHz": 40.0, "highest_NQR_line_MHz": 20.0}, "Ba3": {"Vzz_1e21_V_per_m2": 4.3, "asymmetry": 0.3, "isotope": "137Ba", "quadrupole_coupling_size_MHz": 24.5, "highest_NQR_line_MHz": 12.5}, "Ba4": {"Vzz_1e21_V_per_m2": 8.08, "asymmetry": 0.49, "isotope": "137Ba", "quadrupole_coupling_size_MHz": 46.1, "highest_NQR_line_MHz": 24.0}, "Ba5": {"Vzz_1e21_V_per_m2": -7.65, "asymmetry": 0.8, "isotope": "137Ba", "quadrupole_coupling_size_MHz": 43.7, "highest_NQR_line_MHz": 24.0}, "Bi1": {"Vzz_1e21_V_per_m2": -33.9, "asymmetry": 0.0, "Vzz_axis": "along c (towards a neighbouring O)", "isotope": "209Bi", "quadrupole_coupling_size_MHz": 346, "highest_NQR_line_MHz": 57.7}, "Bi2": {"Vzz_1e21_V_per_m2": 11.2, "asymmetry": 0.0, "Vzz_axis": "along c (towards a neighbouring O)", "isotope": "209Bi", "quadrupole_coupling_size_MHz": 114, "highest_NQR_line_MHz": 19.0}, "Bi3": {"Vzz_1e21_V_per_m2": -40.3, "asymmetry": 0.0, "Vzz_axis": "along c (towards a neighbouring O)", "isotope": "209Bi", "quadrupole_coupling_size_MHz": 411, "highest_NQR_line_MHz": 68.5}, "Bi4": {"Vzz_1e21_V_per_m2": 10.4, "asymmetry": 0.0, "Vzz_axis": "along c (towards a neighbouring O)", "isotope": "209Bi", "quadrupole_coupling_size_MHz": 106, "highest_NQR_line_MHz": 17.7}, "O1": {"Vzz_1e21_V_per_m2": 12.7, "asymmetry": 0.0, "isotope": "17O", "quadrupole_coupling_size_MHz": 7.89, "highest_NQR_line_MHz": 2.37}, "O2": {"Vzz_1e21_V_per_m2": 8.85, "asymmetry": 0.0, "isotope": "17O", "quadrupole_coupling_size_MHz": 5.48, "highest_NQR_line_MHz": 1.64}, "O3": {"Vzz_1e21_V_per_m2": 8.58, "asymmetry": 0.0, "isotope": "17O", "quadrupole_coupling_size_MHz": 5.31, "highest_NQR_line_MHz": 1.59}, "O4": {"Vzz_1e21_V_per_m2": 9.71, "asymmetry": 0.0, "isotope": "17O", "quadrupole_coupling_size_MHz": 6.01, "highest_NQR_line_MHz": 1.8}, "O5": {"Vzz_1e21_V_per_m2": 12.1, "asymmetry": 0.0, "isotope": "17O", "quadrupole_coupling_size_MHz": 7.47, "highest_NQR_line_MHz": 2.24}, "O6": {"Vzz_1e21_V_per_m2": 9.32, "asymmetry": 0.42, "isotope": "17O", "quadrupole_coupling_size_MHz": 5.77, "highest_NQR_line_MHz": 1.68}, "O7": {"Vzz_1e21_V_per_m2": 7.43, "asymmetry": 0.07, "isotope": "17O", "quadrupole_coupling_size_MHz": 4.6, "highest_NQR_line_MHz": 1.38}, "O8": {"Vzz_1e21_V_per_m2": 9.04, "asymmetry": 0.12, "isotope": "17O", "quadrupole_coupling_size_MHz": 5.6, "highest_NQR_line_MHz": 1.67}}}, "ground_state": {"method": "r²SCAN", "program": "dft", "energy_above_hull_meV_per_atom": 45, "magnetic_order": "none"}, "notes_on_the_results": {"notes": ["By Löwdin's projections, Bi1's p orbital along the axis of Vzz holds 0.58 electrons, and the two across it 0.58 each on average; Bi2's p orbital along the axis of Vzz holds 0.57 electrons, and the two across it 0.58 each on average; Bi3's p orbital along the axis of Vzz holds 0.58 electrons, and the two across it 0.54 each on average. These counts move charge from anions to cations, so they compare only between sites with like neighbours, and to about 0.03 electron. In our tests an imbalance of under 0.2 electron followed the gradient poorly.", "The remaining notes are on the crystal's structure and ground state.", "Another structure of this formula, one from the Materials Project in space group Cm, lies 35 meV per atom below the crystal."]}, "run_times": {"this_property": ["r²SCAN single point with electric field gradients (29 atoms, 72 k-points, 800 eV cutoff): 3.7 min on 4 vCPUs (AMD EPYC).", "r²SCAN single point (29 atoms, 72 k-points): 63 s on 4 vCPUs (AMD EPYC).", "Together these used 19 vCPU-minutes."]}}